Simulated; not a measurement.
{"formula": "La3Te4", "space_group": "I-43d", "property": "sound speeds, the Debye temperature, and rough estimates of the thermal conductivity", "method": {"name": "Christoffel's equation for sound, starting from the crystal as relaxed in AM05", "program": "VASP 6.6.1", "run_in": "AM05", "by_quantity": ["Debye temperature, longitudinal speed of sound, transverse speed of sound: AM05, from the elastic constants"], "in_general": "The elastic constants, from strained cells in the ground state's own method, give the speeds and the Debye temperature. Cahill's model gives the conductivity of a glass, and Slack's formula a rough one for the crystal, with no scattering calculated and the anharmonicity guessed from Poisson's ratio. In our test on 51 measured crystals, with r²SCAN's elastic constants, Slack's was typically off by a factor of 2.6, either way. The ground state's own program gives the stresses. Our own scripts fit the elastic constants to them, and apply the published formulas."}, "values": {"longitudinal_sound_speed_of_a_polycrystal_in_km/s": 3.63, "shear_sound_speed_of_a_polycrystal_in_km/s": 1.98, "Debye_mean_of_the_sound_speeds_in_km/s": 2.21, "highest_sound_speed_in_any_direction_in_km/s": 3.78, "lowest_sound_speed_in_any_direction_in_km/s": 1.86, "acoustic_impedance_of_a_polycrystal_in_MRayl": 25.8, "Debye_temperature_from_the_elastic_constants_in_K": 209, "least_lattice_thermal_conductivity_at_300_K_by_Cahill's_model_in_W/(m_K)": 0.41, "lattice_thermal_conductivity_at_300_K_by_Slack's_formula_in_W/(m_K)": null}, "structure": {"cell": {"a": 9.537}, "sites": [["La", "12a", 0.375, 0, 0.25], ["Te", "16c", 0.0771, 0.0771, 0.0771]], "relaxed_in": "AM05", "starting_structure": "a measured one from the Crystallography Open Database"}, "notes_on_the_results": {"notes": ["Sound, from the elastic constants by VASP's AM05: in a polycrystal 3.63 km/s lengthwise and 1.98 in shear, from a bulk modulus of 56.5 GPa, a shear modulus of 27.9 GPa and a density of 7.10 g/cm³. Its acoustic impedance is 25.8 MRayl.", "The three waves' speeds in km/s are 3.78, 1.86 and 1.86 along a. Over all directions they range from 1.86 to 3.78.", "Debye temperature: 209 K, from a mean speed of 2.21 km/s, which is over the single crystal's directions and weights the slowest waves most.", "Cahill's model gives 0.41 W/(m K) at 300 K for the conductivity that its lattice would have as a glass, which is roughly the least that it could have.", "In AM05 it is a metal, whose electrons carry and scatter heat, so Slack's estimate is left out."]}, "run_times": {"this_calculation": ["The learned potential PET-OMat, finite-difference Hessian to precondition DFT's relaxation, 2 runs (14 atoms): 9 to 11 s each on 4 vCPUs (Intel Xeon).", "VASP, AM05 relaxation in a fixed cell for the elastic constants, 2 runs (14 atoms, 7×7×7 k-mesh, 3 steps): 13 to 14 min each on 16 vCPUs (Intel Xeon).", "Together these used 7.2 vCPU-hours."]}}